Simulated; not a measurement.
{"material": "amorphous SiO₂/largely crystalline HfO₂ with an oxide layer of 50% Li and 50% Ti", "family": "dipole layers between amorphous silica and largely crystalline hafnia", "design": {"dopant": "Li", "codopant": "Ti", "share": 50}, "added_cations_1e14_per_cm2": {"Li": 3.63, "Ti": 3.63}, "method": "Learned potentials made this structure. NEP89 quenched the two films, and PET-MAD relaxed them, and then, with every mass set to 25 u, melted the middle of the stack at 5000 K, held it at 3200 K for 4.5 ps, cooled it to 1400 K in 9 ps and then to 100 K, and relaxed it. r²SCAN at 500 eV (PAW, Γ point, dipole correction) then relaxed it for up to 12 steps, towards 0.12 eV/Å. Atoms tagged 0 stayed where the potentials put them, and those tagged 2 moved as one body. The undoped stacks' and crystalline oxides' values were calculated beforehand in the DFT code, with the same PAW files. A threshold shift is the vacuum step of a blank, which is the same stack with a layer of HfO₂, less this stack's.", "check_against_measurements": "This method missed its check: for six elements, differences between mean shifts were 0.32 V off, where 0.25 was allowed and predicting no change gives 0.44. That supports a large change's direction, and not its size. The other quantities are unchecked. No measured shift was compared for Li. Measured with Ti alone, in other stacks: about +0.25 V for 1 nm of its oxide (Maeng et al., Applied Physics Letters 96, 082905, 2010).", "limits": "There is no silicon channel, gate metal or fixed charge, and the layer was put at the interface by hand. The potentials have no explicit long-range electrostatics. PET-MAD's energies favour large dipoles more than r²SCAN's do, so it probably exaggerates differences between layers. The slab's free faces can set its gap. The melt's height is fixed by an assumed volume for each oxide, which the added thickness mostly repeats.", "note": "This is one small glass. Its step scatters from glass to glass by 0.6 to 1.2 V, depending on the layer, so only the mean of many is a prediction. A state's shares are as the DFT code divides it among the atoms, and another division would give other shares.", "zero_of_the_shifts": "The blank only adds HfO₂ to HfO₂, which should shift nothing, yet its vacuum step lies 0.26 ± 0.05 V from that of the stack with no layer, for an unknown cause. So the zero of these shifts is unsure by about that much, and those from the blank were mostly more negative than the measured ones.", "threshold_shift_of_all_cells_V": {"mean": -0.652, "standard_error": 0.075, "cells": 128, "mean_from_the_stack_with_no_layer": -0.387}, "r2SCAN": {"vacuum_step_hafnia_less_silica_eV": 0.188, "slab_gap_eV": 2.974, "highest_filled_state_shares": {"O": 0.96, "Si": 0.0, "Hf": 0.04, "Li": 0.0, "Ti": 0.0}, "lowest_empty_state_shares": {"O": 0.21, "Si": 0.01, "Hf": 0.03, "Li": 0.0, "Ti": 0.74}, "threshold_shift_V": -1.187, "largest_force_left_eV_per_angstrom": 0.097, "dopants": {"Li": {"effective_coordination_number": 3.21, "oxygen_bond_angstrom": 1.991, "share_of_its_oxygens_on_Si": 0.71, "share_of_its_oxygens_on_Hf": 0.5}, "Ti": {"effective_coordination_number": 4.03, "oxygen_bond_angstrom": 1.85, "share_of_its_oxygens_on_Si": 0.38, "share_of_its_oxygens_on_Hf": 0.56}}, "Si_O_Si_bridges": 41, "oxygens_on_one_Si": 14, "O_O_bonds": 0}, "structure_from_the_learned_potentials": {"cell_angstrom": [10.5, 10.5, 28.0], "elements": "O O Si Si Si Si O Si O O O Si O O O O O O O O Si Si Si Si O O O O O O O Si O O O O O O Si O Si O O O Si Si Si Si O O Si Si Si O O O Si O O O O O O Si Si Si O O O O O O Hf O O O Hf O Hf O O Hf Hf O Hf O O O O Hf O Hf Hf O O O O O O O O O O O O O O O O Hf O O Hf Hf O Hf O O O O Hf Hf Hf O Hf Hf Hf Hf O O O O O O Hf O O O O Hf Hf O O Hf O Li O O O O Ti O Li O Ti Li Li Ti O O O Ti", "tags": "010000111110011101010010010000100010011011011011111011111011000100110000112111222221222122211122112221212111111212222112121212211211222112112121111111111111111111", "positions_angstrom": [[1.488, 1.186, 6.813], [3.452, 1.565, 9.294], [5.208, 3.607, 6.157], [2.001, 6.512, 8.378], [0.108, 1.765, 7.508], [2.524, 10.424, 6.587], [8.963, 3.458, 11.279], [8.339, 0.739, 12.098], [5.512, 2.636, 14.364], [3.088, 9.534, 12.602], [8.229, 0.467, 10.491], [10.142, 4.735, 7.807], [2.964, 9.984, 8.106], [10.297, 9.922, 9.251], [4.563, 9.859, 10.356], [8.163, 9.916, 12.969], [0.076, 7.246, 5.014], [7.95, 7.331, 12.853], [6.92, 10.474, 6.026], [1.864, 6.835, 12.36], [5.449, 0.636, 6.36], [6.545, 5.991, 6.299], [3.67, 6.805, 15.746], [3.738, 6.014, 6.022], [5.057, 3.62, 7.774], [6.781, 3.767, 9.598], [7.717, 6.801, 5.543], [5.443, 2.107, 5.68], [2.614, 6.814, 5.19], [1.752, 9.341, 5.655], [1.852, 7.312, 9.796], [5.653, 4.68, 8.837], [9.348, 0.839, 6.998], [1.266, 7.563, 7.382], [7.658, 5.782, 10.828], [9.539, 5.99, 6.987], [3.376, 6.123, 7.607], [0.52, 8.89, 11.584], [8.138, 4.355, 10.233], [9.103, 8.836, 6.128], [4.576, 9.806, 12.041], [0.698, 2.078, 9.066], [10.342, 3.314, 7.027], [9.85, 1.282, 12.371], [5.691, 2.144, 12.837], [9.23, 7.217, 5.943], [4.013, 4.13, 11.12], [7.217, 8.678, 13.408], [4.63, 5.145, 9.994], [9.147, 4.473, 8.998], [2.122, 2.176, 9.953], [4.172, 0.146, 8.985], [0.935, 7.398, 11.205], [5.11, 3.041, 11.611], [3.636, 4.825, 12.504], [10.056, 6.553, 11.152], [8.504, 7.042, 11.345], [7.96, 9.428, 8.223], [1.802, 1.377, 11.291], [8.304, 8.37, 10.477], [6.523, 4.466, 5.731], [3.907, 4.44, 5.594], [3.986, 0.092, 5.84], [8.788, 9.651, 9.604], [1.427, 7.761, 5.765], [8.323, 10.082, 6.796], [4.94, 0.742, 12.647], [1.224, 0.261, 14.388], [5.176, 6.732, 5.832], [1.083, 5.178, 8.418], [6.45, 5.825, 7.949], [5.37, 0.556, 7.979], [7.332, 0.968, 18.473], [2.335, 0.224, 19.379], [7.463, 4.239, 21.164], [6.787, 2.951, 18.825], [6.294, 8.114, 16.759], [9.207, 5.186, 19.347], [7.464, 8.02, 22.543], [0.468, 6.774, 20.962], [3.963, 4.245, 21.174], [5.714, 5.356, 21.447], [3.961, 8.023, 22.549], [7.051, 1.59, 16.555], [5.714, 0.112, 21.456], [0.463, 4.244, 21.173], [9.213, 1.474, 22.936], [7.476, 9.592, 17.532], [2.212, 1.479, 22.943], [3.963, 2.775, 22.567], [5.713, 1.476, 22.933], [0.367, 4.559, 18.438], [7.428, 4.933, 18.246], [5.176, 7.162, 15.243], [2.213, 9.171, 22.98], [2.213, 3.924, 22.986], [5.479, 0.66, 19.202], [9.13, 0.547, 19.326], [9.21, 3.92, 22.985], [0.466, 9.498, 21.163], [3.956, 1.526, 20.98], [7.399, 8.731, 15.034], [2.212, 6.729, 22.927], [3.885, 5.902, 17.059], [7.462, 1.522, 20.978], [9.117, 3.888, 17.287], [2.69, 5.897, 14.842], [5.465, 5.105, 19.278], [8.202, 4.178, 13.973], [4.894, 2.832, 19.339], [9.954, 2.54, 14.803], [3.951, 6.774, 20.963], [1.241, 10.465, 12.481], [0.465, 8.021, 22.548], [5.715, 9.167, 22.975], [2.213, 0.117, 21.461], [7.463, 9.494, 21.157], [10.478, 8.256, 15.553], [7.414, 6.779, 17.482], [3.962, 9.498, 21.164], [1.048, 1.676, 15.778], [0.463, 2.774, 22.568], [3.43, 9.796, 17.945], [9.214, 6.724, 22.915], [0.501, 0.676, 18.604], [9.213, 5.355, 21.447], [2.213, 5.361, 21.452], [3.711, 6.577, 18.865], [4.89, 8.31, 18.177], [5.716, 3.921, 22.986], [10.358, 9.019, 17.959], [2.234, 5.21, 19.316], [5.711, 6.727, 22.914], [0.465, 1.526, 20.981], [7.463, 2.772, 22.564], [0.648, 6.095, 17.248], [2.377, 8.08, 18.508], [9.212, 9.165, 22.973], [0.896, 2.584, 17.903], [8.096, 3.108, 15.797], [9.215, 0.111, 21.456], [2.893, 2.332, 15.314], [7.462, 6.768, 20.96], [9.17, 9.475, 16.385], [6.761, 4.448, 16.386], [6.462, 5.425, 14.807], [0.602, 4.313, 13.132], [4.411, 0.148, 16.271], [5.752, 8.824, 12.657], [7.288, 1.855, 12.611], [1.012, 7.841, 17.008], [4.22, 2.682, 17.584], [9.868, 1.9, 10.466], [2.821, 8.194, 16.036], [2.101, 5.336, 13.278], [1.282, 9.077, 8.852], [2.871, 9.768, 14.93], [4.541, 1.946, 15.913], [1.799, 0.126, 16.975], [2.61, 3.651, 10.41], [9.807, 0.796, 16.711], [9.552, 3.374, 13.13]]}, "structure_after_r2SCAN": {"cell_angstrom": [10.5, 10.5, 28.0], "elements": "O O Si Si Si Si O Si O O O Si O O O O O O O O Si Si Si Si O O O O O O O Si O O O O O O Si O Si O O O Si Si Si Si O O Si Si Si O O O Si O O O O O O Si Si Si O O O O O O Hf O O O Hf O Hf O O Hf Hf O Hf O O O O Hf O Hf Hf O O O O O O O O O O O O O O O O Hf O O Hf Hf O Hf O O O O Hf Hf Hf O Hf Hf Hf Hf O O O O O O Hf O O O O Hf Hf O O Hf O Li O O O O Ti O Li O Ti Li Li Ti O O O Ti", "tags": "010000111110011101010010010000100010011011011011111011111011000100110000112111222221222122211122112221212111111212222112121212211211222112112121111111111111111111", "positions_angstrom": [[1.488, 1.186, 6.813], [3.444, 1.533, 9.394], [5.208, 3.607, 6.157], [2.001, 6.512, 8.378], [0.108, 1.765, 7.508], [2.524, 10.424, 6.587], [8.9, 3.171, 11.168], [8.177, 0.522, 12.206], [5.33, 2.447, 14.353], [3.004, 9.504, 12.416], [7.832, 0.154, 10.663], [10.142, 4.735, 7.807], [2.964, 9.984, 8.106], [10.119, 10.149, 9.47], [4.574, 9.753, 10.268], [7.887, 9.821, 13.232], [0.076, 7.246, 5.014], [7.925, 7.274, 12.787], [6.92, 10.474, 6.026], [1.851, 6.636, 12.396], [5.449, 0.636, 6.36], [6.545, 5.991, 6.299], [3.058, 6.456, 15.713], [3.738, 6.014, 6.022], [5.057, 3.62, 7.774], [6.775, 3.7, 9.518], [7.717, 6.801, 5.543], [5.443, 2.107, 5.68], [2.614, 6.814, 5.19], [1.752, 9.341, 5.655], [1.851, 7.253, 9.821], [5.653, 4.68, 8.837], [9.348, 0.839, 6.998], [1.266, 7.563, 7.382], [7.676, 5.592, 10.894], [9.539, 5.99, 6.987], [3.376, 6.123, 7.607], [0.515, 8.75, 11.526], [8.141, 4.198, 10.206], [9.103, 8.836, 6.128], [4.523, 9.663, 11.941], [0.736, 2.098, 9.04], [10.342, 3.314, 7.027], [9.718, 0.965, 12.334], [5.642, 1.998, 12.838], [9.23, 7.217, 5.943], [4.062, 4.068, 11.177], [7.004, 8.462, 13.398], [4.658, 5.092, 10.038], [9.15, 4.484, 8.999], [2.094, 2.165, 10.008], [4.172, 0.146, 8.985], [0.945, 7.242, 11.248], [5.13, 2.922, 11.599], [3.694, 4.715, 12.589], [10.066, 6.399, 11.186], [8.512, 6.889, 11.33], [7.96, 9.428, 8.223], [1.626, 1.364, 11.298], [8.36, 8.138, 10.336], [6.523, 4.466, 5.731], [3.907, 4.44, 5.594], [3.986, 0.092, 5.84], [8.644, 9.593, 9.684], [1.427, 7.761, 5.765], [8.323, 10.082, 6.796], [5.031, 0.555, 12.55], [0.962, 0.051, 14.355], [5.176, 6.732, 5.832], [1.083, 5.178, 8.418], [6.45, 5.825, 7.949], [5.37, 0.556, 7.979], [6.7, 0.737, 18.446], [1.705, 0.106, 19.37], [6.825, 4.086, 21.118], [6.143, 2.718, 18.785], [5.715, 7.893, 16.72], [8.605, 4.969, 19.287], [6.826, 7.867, 22.497], [-0.17, 6.62, 20.916], [3.325, 4.092, 21.128], [5.076, 5.202, 21.402], [3.323, 7.87, 22.503], [6.583, 1.4, 16.526], [5.076, -0.042, 21.41], [-0.175, 4.091, 21.128], [8.575, 1.321, 22.89], [6.908, 9.39, 17.462], [1.574, 1.326, 22.898], [3.325, 2.622, 22.521], [5.075, 1.323, 22.888], [-0.214, 4.356, 18.404], [6.855, 4.674, 18.19], [4.567, 6.864, 15.257], [1.575, 9.018, 22.934], [1.575, 3.77, 22.941], [4.809, 0.339, 19.145], [8.527, 0.414, 19.22], [8.572, 3.766, 22.939], [-0.172, 9.345, 21.118], [3.318, 1.372, 20.935], [6.919, 8.371, 15.016], [1.574, 6.575, 22.881], [3.267, 5.644, 17.084], [6.824, 1.368, 20.932], [8.56, 3.666, 17.228], [2.267, 5.333, 14.836], [4.837, 4.855, 19.226], [8.001, 4.067, 13.894], [4.259, 2.753, 19.293], [9.638, 2.36, 14.756], [3.313, 6.621, 20.917], [1.145, 10.357, 12.458], [-0.173, 7.868, 22.502], [5.077, 9.014, 22.929], [1.575, -0.036, 21.415], [6.825, 9.341, 21.111], [9.878, 8.043, 15.53], [6.738, 6.539, 17.527], [3.323, 9.345, 21.118], [0.728, 1.493, 15.747], [-0.175, 2.621, 22.522], [3.056, 9.764, 18.123], [8.576, 6.571, 22.87], [-0.082, 0.462, 18.501], [8.575, 5.202, 21.402], [1.575, 5.208, 21.406], [3.081, 6.458, 18.827], [4.334, 8.105, 18.161], [5.078, 3.768, 22.94], [9.84, 8.904, 17.898], [1.616, 5.057, 19.283], [5.073, 6.574, 22.868], [-0.173, 1.373, 20.935], [6.825, 2.619, 22.518], [0.08, 5.895, 17.216], [1.856, 8.001, 18.414], [8.574, 9.011, 22.928], [0.395, 2.407, 17.793], [7.623, 2.938, 15.67], [8.577, -0.042, 21.411], [2.638, 2.019, 15.177], [6.823, 6.614, 20.914], [8.629, 9.306, 16.333], [6.246, 4.207, 16.301], [5.422, 5.077, 14.87], [0.455, 4.012, 12.96], [4.04, -0.139, 16.317], [5.602, 8.571, 12.537], [7.28, 1.782, 12.738], [0.463, 7.634, 16.955], [3.699, 2.376, 17.526], [9.988, 1.57, 10.501], [2.101, 7.762, 15.826], [1.954, 5.0, 13.144], [1.15, 9.184, 9.144], [2.31, 9.561, 15.286], [4.228, 1.649, 15.894], [1.457, -0.044, 16.947], [2.619, 3.622, 10.506], [9.431, 0.575, 16.542], [9.304, 3.192, 13.103]]}, "run_times": ["melt and quench of 2 cells with the learned potential PET-MAD, 64 runs (162 atoms): 2,114 to 5,623 s each on 4 vCPUs (AMD EPYC, Intel Xeon).", "r²SCAN relaxation, 128 runs (162 atoms): 72 to 1,006 s each on 16 vCPUs (AMD EPYC, Intel Xeon).", "HSE06 single point, 4 runs (162 atoms): 407 to 1,090 s each on 16 vCPUs (AMD EPYC, Intel Xeon)."]}